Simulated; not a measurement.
{"reaction": "HfCl3I → HfCl2I + Cl", "what": "Loss of Cl from trichloroiodohafnium as a radical, in the gas", "about": "Each species is calculated as one uncharged molecule in vacuum, in its lowest form found, whatever its form in a real solid, liquid or vapour. Molecules are chosen to fill series, and some have never been made.", "series": ["Loss of Cl from MCl3I as a radical, in the gas", "Loss of X from HfIX3 as a radical, in the gas", "Loss of Cl from HfCl3Z as a radical, in the gas"], "method": {"program": "The DFT code, in Gaussian basis sets, with all electrons and scalar relativity (X2C).", "structures": "Shapes, conformers and spins were searched with the learned potential OrbMol-v2. The lowest few of each spin were then relaxed in PBE0-D3(BJ), which also gave the harmonic vibrations. That used x2c-TZVPPall on C and H, and the energies' basis on other atoms.", "energies": "Single points on those structures, each with a search for lower electronic states, in x2c-TZVPPall (quadruple zeta from K on) with added diffuse functions, and with no counterpoise correction. Open shells are unrestricted, and so is a singlet where that lowers it. Each species has the spin that is lowest in ωB97M-V, which is the main method. ωB97M(2) is a double hybrid. Its second-order term can fail badly for a partly filled d shell, above all in the first row.", "CCSD(T)": "On restricted Hartree–Fock orbitals, in x2c-TZVPPall, plus MP2's change on going to x2c-QZVPPall with added diffuse functions. Hf to Hg instead have cc-pwCVTZ-PP and cc-pwCVQZ-PP, with core potentials. The valence is correlated, with any shells just under it, and the rest is frozen. It isn't extrapolated to a complete basis.", "thermal_terms": "An ideal gas at 1 bar, of rigid rotors with PBE0-D3(BJ)'s unscaled harmonic vibrations. The entropy of modes under about 100 cm⁻¹ is damped by Grimme's formula. Only one conformer counts, so entropies and free energies of floppy molecules are rough. All the methods share these terms, and the spin–orbit shift.", "charges_and_bond_orders": "Intrinsic charges and spin populations come from the DFT code's own form of intrinsic atomic orbitals, and bond orders are Wiberg–Mayer indices in similar orbitals.", "spin_orbit_coupling": "Its shift is that of self-consistent two-component PBE0, in a triple-zeta basis with spin–orbit core potentials on heavy atoms. A light degenerate radical has its first-order lowering instead, and a free F, Cl or Br atom has its hydride's shift plus that lowering (an atom's from the DFT code's built-in PBE atom)."}, "check_against_measurements": "This reaction counts as unchecked, as the check had too few cases like it. On 30 measured transition metals' bond enthalpies (nearly all to F, Cl or methyl, and none of them to Zr or Hf), ωB97M-V is off by a mean of 18 kJ/mol (4.8%), and passes the marks that were set beforehand.", "check_of_the_search": "Of 139 random reactions that were searched again, with 2.5 times the effort and other random starts, 0 of 263 species and 2 of 32 saddles came out over 4 kJ/mol lower. The largest fall in a barrier was 41 kJ/mol (13%). The reaction enthalpies moved by a mean of 0.1 kJ/mol (0.04%). That leaves out 1 whose repeat hadn't ended.", "products_less_reactants": {"enthalpy_at_298_K_kJ_per_mol": {"ωB97M-V": 502.3, "PBE0-D3(BJ)": 499.8, "r²SCAN-D4": 505.1, "ωB97M(2)": 503.0, "CCSD(T)": 501.2}, "agreement": "The 5 values agree on its sign. They span 5 kJ/mol, or 1% of ωB97M-V's.", "its_parts_kJ_per_mol": {"ωB97M-V electronic energy": 509.0, "spin–orbit shift": -4.6, "PBE0-D3(BJ) zero-point energy": -4.0, "heating to 298 K": 2.0}, "PBE0-D3(BJ)_entropy_at_298_K_J_per_mol_K": 142, "ωB97M-V_Gibbs_energy_at_1_bar_kJ_per_mol": {"298 K": 460, "500 K": 431, "700 K": 402}, "D3(BJ)_dispersion's_part_of_PBE0's_value_kJ_per_mol": 8.1}, "the_broken_bond_in_PBE0-D3(BJ)": {"ligand": "Cl", "distances_Å": {"Hf–Cl": 2.3}, "bond_order": 1.09, "relaxed_force_constant_N_per_m": 263, "ligand's_intrinsic_charge_e": -0.3, "ligand's_Bader_charge_e": -0.6, "electronic_energy_to_part_the_unrelaxed_fragments_kJ_per_mol": 531, "their_relaxation_afterwards_kJ_per_mol": {"the rest": -26, "the ligand": 0}}, "ceilings_on_the_rate": {"method": "A rough ceiling, as no path was searched: the equilibrium constant, times the rate at which the two products would rejoin if every collision of hard spheres 5 Å across did so, and at most kT/h. A barrier to rejoining, a change of spin or the need to line up makes the real rate lower, perhaps by powers of ten. It's the forward rate alone, in the high-pressure limit, so a small molecule at a reactor's pressure can be far slower, and a surface far faster. The rates aren't checked against measurements, and an error of 10 kJ/mol changes one 8-fold at 300 °C. The methods share their entropies, whose error can be tenfold too, and isn't in the spread.", "200 °C": {"log10_of_the_rate_per_s": {"ωB97M-V": -38.2, "PBE0-D3(BJ)": -37.9, "r²SCAN-D4": -38.5, "ωB97M(2)": -38.2, "CCSD(T)": -38.0}, "spread_across_methods_in_powers_of_ten": 0.6, "in_ωB97M-V": {"set_by": "the products' parting", "ΔH_kJ_per_mol": 502, "log10_of_the_prefactor_of_exp(−ΔH/RT)_per_s": 17.3}}, "300 °C": {"log10_of_the_rate_per_s": {"ωB97M-V": -28.5, "PBE0-D3(BJ)": -28.3, "r²SCAN-D4": -28.8, "ωB97M(2)": -28.6, "CCSD(T)": -28.4}, "spread_across_methods_in_powers_of_ten": 0.5, "in_ωB97M-V": {"set_by": "the products' parting", "ΔH_kJ_per_mol": 502, "log10_of_the_prefactor_of_exp(−ΔH/RT)_per_s": 17.3}}, "400 °C": {"log10_of_the_rate_per_s": {"ωB97M-V": -21.7, "PBE0-D3(BJ)": -21.5, "r²SCAN-D4": -21.9, "ωB97M(2)": -21.8, "CCSD(T)": -21.6}, "spread_across_methods_in_powers_of_ten": 0.4, "in_ωB97M-V": {"set_by": "the products' parting", "ΔH_kJ_per_mol": 502, "log10_of_the_prefactor_of_exp(−ΔH/RT)_per_s": 17.2}}}, "species": [{"species": "HfCl3I", "name": "trichloroiodohafnium", "formula": "Cl3HfI", "spin": "singlet", "starts_relaxed": {"by the learned potential": 16, "by DFT, until clearly higher": 3}, "in_PBE0-D3(BJ)": {"bonds_to_the_centre": [{"ligand": "Cl", "count": 3, "distances_Å": {"Hf–Cl": 2.3}, "bond_order": 1.09, "relaxed_force_constant_N_per_m": 263, "ligand's_intrinsic_charge_e": -0.3}, {"ligand": "I", "count": 1, "distances_Å": {"Hf–I": 2.671}, "bond_order": 1.16, "relaxed_force_constant_N_per_m": 180, "ligand's_intrinsic_charge_e": -0.23}], "angles_degrees": {"Cl–Hf–Cl": [109], "Cl–Hf–I": [110]}, "centre's_charge_e": {"intrinsic": 1.12, "Bader": 2.33}, "dipole_moment_D": 0.3, "highest_filled_level_eV": -8.4, "orbital_gap_eV": 6.15, "zero_point_energy_kJ_per_mol": 11.0, "entropy_at_298_K_J_per_mol_K": 396, "strongest_harmonic_infrared_bands_[cm⁻¹,km/mol]": [[102, 2], [209, 23], [388, 37], [396, 155]], "atoms_Å": "Hf 0.000 0.000 0.000; Cl 1.677 -1.240 -0.968; Cl 0.689 2.185 0.195; Cl -0.466 -0.842 2.089; I -2.194 -0.115 -1.520"}}, {"species": "HfCl2I", "name": "dichloroiodohafnium", "formula": "Cl2HfI", "spin": "doublet", "⟨S²⟩_in_ωB97M-V": 0.751, "starts_relaxed": {"by the learned potential": 16, "by DFT, until clearly higher": 5}, "in_PBE0-D3(BJ)": {"bonds_to_the_centre": [{"ligand": "Cl", "count": 2, "distances_Å": {"Hf–Cl": 2.302}, "bond_order": 1.07, "relaxed_force_constant_N_per_m": 253, "ligand's_intrinsic_charge_e": -0.32}, {"ligand": "I", "count": 1, "distances_Å": {"Hf–I": 2.675}, "bond_order": 1.13, "relaxed_force_constant_N_per_m": 171, "ligand's_intrinsic_charge_e": -0.27}], "angles_degrees": {"Cl–Hf–Cl": [119], "Cl–Hf–I": [121]}, "centre's_charge_e": {"intrinsic": 0.92, "Bader": 1.85}, "centre's_intrinsic_spin_population": 1.06, "dipole_moment_D": 0.25, "highest_filled_level_eV": -6.08, "orbital_gap_eV": 3.65, "zero_point_energy_kJ_per_mol": 6.9, "entropy_at_298_K_J_per_mol_K": 373, "strongest_harmonic_infrared_bands_[cm⁻¹,km/mol]": [[201, 16], [381, 47], [392, 80]], "atoms_Å": "Hf 0.000 0.000 0.000; Cl 0.505 -2.244 0.107; Cl -2.098 0.635 -0.704; I 1.821 1.838 0.678"}}, {"species": "Cl", "name": "chlorine atom", "formula": "Cl", "smiles": "[Cl]", "spin": "doublet", "⟨S²⟩_in_ωB97M-V": 0.752}], "run_times": ["search over shapes, conformers and spins, with the learned potential OrbMol-v2, 2 runs (4 to 5 atoms): 14 to 17 s each on 4 vCPUs (AMD EPYC).", "PBE0-D3(BJ) relaxations and vibrations, in the DFT code, 3 runs (1 to 5 atoms): 5 to 1,314 s each on 4 vCPUs (AMD EPYC, Intel Xeon).", "single points in four functionals, with PBE0's charges and bond orders, in the DFT code, 3 runs (1 to 5 atoms): 7 to 175 s each on 4 vCPUs (AMD EPYC, Intel Xeon).", "PBE0 single points without and with spin–orbit coupling, in the DFT code, 3 runs (2 to 5 atoms): 3 to 50 s each on 4 vCPUs (AMD EPYC).", "CCSD(T) in a triple-zeta basis, and MP2 in a quadruple-zeta one, in the DFT code, 2 runs (4 to 5 atoms): 56 to 179 s each on 16 vCPUs (AMD EPYC).", "CCSD(T) in a triple-zeta basis, and MP2 in a quadruple-zeta one, in the DFT code (1 atoms): 4 s on 4 vCPUs (AMD EPYC).", "PBE0-D3(BJ) single points of the two unrelaxed fragments, in the DFT code (4 atoms): 23 s on 4 vCPUs (AMD EPYC)."]}